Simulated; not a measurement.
{"formula": "Mg14ZnCoO16", "space_group": "Pmmm", "property": "magnetic ordering temperature, exchange couplings and magnons", "method": {"name": "r²SCAN linear response, with a classical Monte Carlo", "program": "The DFT code and UppASD 6.0.2", "known_error": "On insulators it came within a fifth of the measured ordering temperature for 10 of 16 in our first test, but within a quarter for only 3 of 11 in a second, where it gave 0.5 to 5 times the measured one."}, "notes": ["The spins are turned slightly, with all the electrons free to relax, and the energy is mapped on E = −Σ J e·e over pairs of unit vectors, so a positive J favours parallel spins.", "The magnons are from linear spin-wave theory without anisotropy.", "The response is on a k-mesh of 36 points, with 652 empty bands and a smearing of 0.05 eV.", "The response leaves out the U with which the crystal was relaxed.", "The Curie–Weiss temperature is much rougher than an ordering temperature, and can have the wrong sign where couplings compete.", "A coupling's neighbours are the number of such pairs that an atom of its first site has, on average.", "With the same couplings, quantum spins S would have mean-field and Curie–Weiss temperatures (S + 1)/S times as large as these classical ones.", "The remaining notes are on the crystal's structure and ground state.", "In our tests on oxides, the gap in r²SCAN with a U missed measured ones by 0.5 eV on average, and was about as often too wide as too narrow.", "r²SCAN+U can choose the wrong magnetic order, or give one to a crystal that really has none."], "caution": "Some of these results are doubtful; see the notes after them.", "values": {"neel_temperature_K": null, "mean_field_temperature_K": 185, "curie_weiss_temperature_K": -173, "model_keeps_the_order": true, "magnon_bandwidth_meV": 33, "fastest_magnon_speed_km_per_s": 21, "slowest_magnon_speed_km_per_s": 0.45, "mean_spins_with_what_they_induce_μB": {"Co": 2.94}, "chief_couplings": [{"pair": "Co–Co", "distance_Å": 4.21, "neighbours": 2, "spins": "opposed", "J_meV": -23.1}, {"pair": "Co–Co", "distance_Å": 8.43, "neighbours": 2, "spins": "parallel", "J_meV": 0.8}, {"pair": "Co–Co", "distance_Å": 8.43, "neighbours": 4, "spins": "half opposed", "J_meV": 0.0}, {"pair": "Co–Co", "distance_Å": 9.42, "neighbours": 8, "spins": "half opposed", "J_meV": {"from": -0.03, "to": 0.0}}]}, "structure": {"cell": {"a": 4.212, "b": 8.425, "c": 8.428}, "sites": [["Mg", "1a", 0, 0, 0], ["Mg", "1e", 0, 0.5, 0], ["Mg", "2o", 0.5, 0.25, 0], ["Mg", "2p", 0.5, 0.25, 0.5], ["Mg", "2s", 0.5, 0, 0.2502], ["Mg", "2t", 0.5, 0.5, 0.2503], ["Mg", "4u", 0, 0.2501, 0.2502], ["Zn", "1c", 0, 0, 0.5], ["Co", "1g", 0, 0.5, 0.5], ["O", "1b", 0.5, 0, 0], ["O", "1d", 0.5, 0, 0.5], ["O", "1f", 0.5, 0.5, 0], ["O", "1h", 0.5, 0.5, 0.5], ["O", "2m", 0, 0.25, 0], ["O", "2n", 0, 0.2499, 0.5], ["O", "2q", 0, 0, 0.2467], ["O", "2r", 0, 0.5, 0.2467], ["O", "4v", 0.5, 0.25, 0.2508]], "relaxed_in": "r²SCAN+U (U = 2.3 eV on Co)", "starting_structure": "a calculated one from the Materials Project"}, "ground_state": {"method": "r²SCAN+U", "program": "dft", "energy_above_hull_meV_per_atom": 6, "magnetic_order": "antiferromagnetic"}, "notes_on_the_results": {"notes": ["In this calculation it is an insulator.", "All of one atom's couplings add up to: Co +47.7 meV. In such a sum each counts as positive where it favours this order. The model fades them out between 7 and 14 Å, and each sum is of the faded ones, though the chief couplings are given whole. In the model, parallel spins lie 46 meV per spin above this order, with the structure held.", "In the model this order is stable against every small turn, so no spiral, canting or other order lies lower.", "In a classical Monte Carlo (UppASD) it orders at 17 K, against 185 K in mean field. Its couplings of over a twentieth of the strongest join the spins only into chains. The Monte Carlo's figure then rests on what little holds the order together, and on the shape of the sample that was simulated, so it isn't given as a value. Whether and where the real crystal orders would also depend on quantum fluctuations and on the anisotropy, which is left out."]}, "run_times": {"this_property": ["r²SCAN single point (64 atoms, 36 k-points, spin-polarised, light settings): 62 s on 16 vCPUs (AMD EPYC).", "r²SCAN single point with exchange couplings (64 atoms, 36 k-points, spin-polarised): 28 min on 32 vCPUs (AMD EPYC).", "UppASD, classical Heisenberg Monte Carlo temperature scan with the model's ground state and spin waves (2 spins and 38 couplings per cell, supercells of some thousands of spins): 24 s on 16 vCPUs (AMD EPYC).", "Together these used 15 vCPU-hours."]}}